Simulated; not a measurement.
{"formula": "Cu5AsBr12", "space_group": "C2/m", "property": "magnetic ordering temperature, exchange couplings and magnons", "method": {"name": "r²SCAN+U+rVV10 (U = 3 eV on Cu) fit to collinear orders' energies, with a classical Monte Carlo", "program": "The DFT code and UppASD 6.0.2", "known_error": "Our tests had too few crystals with such spins to give its error."}, "notes": ["These values belong to the calculated collinear order, which may well not be the real one, and another order would have others.", "The couplings are from the energies of collinear orders, with the relaxed crystal held. 25 runs were made, in cells of up to 36 atoms. The k-meshes have 24 to 45 points.", "Without a U, this fit gave KCuF₃ five times its measured temperature, so with spins on Cu its temperatures may be far too high.", "The model leaves out anisotropy, which can hold a collinear order against a small gain.", "The Curie–Weiss temperature is much rougher than an ordering temperature, and can have the wrong sign where couplings compete.", "A coupling's neighbours are the number of such pairs that an atom of its first site has, on average.", "With a U the couplings and magnons may still be too strong. Classical spins order too low, which can hide that in the temperature.", "An element's sites are numbered as they come in the structure.", "The remaining notes are on the crystal's structure and ground state.", "In our tests on five chlorides and bromides, the gap in r²SCAN with a U was up to 1.5 eV too narrow.", "r²SCAN+U+rVV10 can choose the wrong magnetic order, or give one to a crystal that really has none."], "caution": "Some of these results are doubtful; see the notes after them.", "structure": {"cell": {"a": 6.871, "b": 10.69, "c": 12.611, "beta": 103.15}, "sites": [["Cu", "2a", 0, 0, 0], ["Cu", "4g", 0, 0.3328, 0], ["Cu", "4h", 0, 0.1747, 0.5], ["As", "2d", 0, 0.5, 0.5], ["Br", "4i", 0.112, 0, 0.39], ["Br", "4i", 0.3322, 0, 0.8809], ["Br", "8j", 0.088, 0.3272, 0.3711], ["Br", "8j", 0.1673, 0.1668, 0.1189]], "relaxed_in": "r²SCAN+U+rVV10 (U = 3 eV on Cu)", "starting_structure": "a calculated one from the Alexandria database"}, "values": {"neel_temperature_K": null, "mean_field_temperature_K": null, "curie_weiss_temperature_K": -2.2, "model_keeps_the_order": false, "magnon_bandwidth_meV": null, "mean_spins_with_what_they_induce_μB": {"Cu1": 1.0, "Cu2": 1.0, "Cu3": 0.5}, "chief_couplings": [{"pair": "Cu3–Cu3", "distance_Å": 3.73, "neighbours": 1, "spins": "parallel", "J_meV": 19.6}, {"pair": "Cu3–Cu3", "distance_Å": 6.87, "neighbours": 2, "spins": "opposed", "J_meV": -7.4}, {"pair": "Cu3–Cu3", "distance_Å": 6.96, "neighbours": 1, "spins": "opposed", "J_meV": 10.1}, {"pair": "Cu2–Cu3", "distance_Å": 6.53, "neighbours": 2, "spins": "parallel", "J_meV": 1.4}, {"pair": "Cu1–Cu1", "distance_Å": 6.87, "neighbours": 2, "spins": "opposed", "J_meV": -7.6}]}, "ground_state": {"method": "r²SCAN+U+rVV10", "program": "dft", "energy_above_hull_meV_per_atom": 29, "magnetic_order": "antiferromagnetic"}, "notes_on_the_results": {"notes": ["Some of its fitted couplings may be false, so none of these values can be relied on.", "They are fitted to E = −Σ J e·e over pairs of unit vectors, so a positive J favours parallel spins. There are 16 couplings, out to 7.0 Å, which take in those of longer bonds. Of the couplings, 11 are too small to tell from none, and taken as none. The fit misses the energies by 0.80 meV per spin, where those energies span 20 meV per spin. So large a misfit could hide weak couplings that matter, so the results are rough.", "All of one atom's couplings add up to: Cu1 +15.2, Cu2 +2.84, Cu3 +27.2 meV. In such a sum each counts as positive where it favours this order. In the model, parallel spins lie 5.0 meV per spin above this order, with the structure held.", "Cooled in UppASD, the model ends in a spiral or canted state, 4.0 meV per spin below this order. That gain is 34.8% of the cooled state's energy. In that state the Cu3–Cu3 pairs at 6.96 Å that are opposed in this order have a mean cosine of +1.00.", "In a classical Monte Carlo (UppASD) the cooled state orders at 60 K, against 170 K in mean field. Since that state isn't the collinear order that was calculated, neither of its temperatures is given as a value. In one direction its order has next to no stiffness, since its layers or chains are hardly coupled or since couplings cancel, and a lone layer or chain of such spins never quite orders. So the Monte Carlo's figure is only an estimate: the temperature at which the order spreads across the finite sample that was simulated, or across one of its layers. Whether and where the real crystal orders would depend on its anisotropy and on quantum fluctuations, which are left out.", "The fit has strong couplings of opposite signs at about 6.9 Å. They may stand in for a longer bond that it lacks, in which case its ordering temperature and magnons may be far off.", "With the same couplings, quantum spins that all had one S would have mean-field and Curie–Weiss temperatures (S + 1)/S times as large as these classical ones. But the model's moments differ in size, and if the real spins do too, no such factor holds.", "The remaining notes are on the crystal's structure and ground state.", "The crystal's relaxation moved far from the starting structure."]}, "run_times": {"this_property": ["r²SCAN+U+rVV10 single point, 25 runs (spin-polarised): from 10 s (18 atoms, 45 k-points) to 64 s (36 atoms, 24 k-points) on 16 vCPUs (Intel Xeon), summing to 14 min.", "UppASD, classical Heisenberg Monte Carlo temperature scan with the model's ground state (10 spins and 18 couplings per cell, supercells of some thousands of spins): 55 s on 16 vCPUs (AMD EPYC).", "Together these used 4.0 vCPU-hours."]}}